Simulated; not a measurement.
{"formula": "MgHgS2", "space_group": "P-4m2", "property": "second-order optical susceptibility", "method": {"name": "r²SCAN perturbation theory to third order, for the electrons at low frequency with the ions held", "program": "The DFT code, with our own scripts for the figures over directions", "known_error": "In our tests on 17 crystals with gaps over 1.5 eV in r²SCAN, a main entry was typically 15% from the one measured with infrared light and at worst 3 times it, in NaNO₂, and small entries were far rougher."}, "notes": ["The response has local fields but no excitons, and keeps r²SCAN's own gap, which is about 1.5 eV on its k-mesh, though a mesh can miss the band edges.", "d is half of χ⁽²⁾, in Voigt's notation with x, y and z along a, b and c. Symmetry, and Kleinman's at low frequency, gives the entries that aren't listed, and all change sign in the inverted crystal.", "A powder's d is Kurtz and Perry's root mean square over orientations, which ignores phase matching. The largest d is a size, without its sign.", "A direction in square brackets is a lattice vector's.", "The tests that give the known error had no compound of Hg.", "The values leave out spin–orbit coupling.", "The remaining notes are on the crystal's structure and ground state.", "The gap in r²SCAN is typically 20 to 30% too narrow, by our tests."], "values": {"powder_d_pm_per_V": 15.3, "largest_d_with_pump_and_harmonic_polarised_alike_pm_per_V": 20.9, "light_polarised_for_that_d": "along [201]", "d_pm_per_V": {"d31": -18.1}, "refractive_indices_for_light_polarised": {"across c": 2.4, "along c": 2.323}, "miller_ratio_pm_per_V": 0.153}, "structure": {"cell": {"a": 4.121, "c": 5.711}, "sites": [["Mg", "1a", 0, 0, 0], ["Hg", "1c", 0.5, 0.5, 0.5], ["S", "2g", 0, 0.5, 0.233]], "relaxed_in": "r²SCAN", "starting_structure": "a calculated one, made by putting other elements into a structure from the Materials Project or the Crystallography Open Database and relaxing it with the learned potential PET-OMat"}, "ground_state": {"method": "r²SCAN", "program": "dft", "energy_above_hull_meV_per_atom": 37, "magnetic_order": "none"}, "notes_on_the_results": {"notes": ["Miller's ratio is the powder's d over the cube of the mean linear susceptibility. The run bounds its own numerical error at 0.01 pm/V in an entry of d."]}, "run_times": {"this_property": ["r²SCAN DFPT Raman tensors and χ⁽²⁾ with their ground state (4 atoms, 144 k-points, 1,296-point k-mesh for the density and further k-points of its own for the field's response): 2.4 min on 16 vCPUs (Intel Xeon)."]}}